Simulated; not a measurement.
{"formula": "Li2Cr(AsO4)(CO3)", "space_group": "P2_1/m", "property": "effective masses", "method": {"name": "r²SCAN+U without spin–orbit coupling or phonons, as the bare bands' conductivity masses, averaged over each edge's carriers at 300 K", "program": "The DFT code and BoltzTraP2 26.3.1"}, "notes": ["A carrier's mass is the harmonic mean over directions.", "The distance to the next band is the least at one k-point, among the states within 0.1 eV of the edge.", "The moments are held in their order, which a real crystal may have lost at 300 K. Another order, even of nearly the same energy, can halve or double a heavy mass.", "Values are capped at 50 mₑ. A heavier mass is only rough, and the interpolation's noise can make it far too light.", "These masses can depend strongly on the U, and with the same U two codes differed by a quarter in one of our tests. Real carriers in such a crystal may hop as small polarons, which are left out.", "The remaining notes are on the crystal's structure and ground state.", "In our tests on oxides, the gap in r²SCAN with a U missed measured ones by 0.5 eV on average, and was about as often too wide as too narrow.", "r²SCAN+U can choose the wrong magnetic order, or give one to a crystal that really has none."], "caution": "Some of these results are doubtful; see the notes after them.", "structure": {"cell": {"a": 5.036, "b": 6.48, "c": 8.442, "beta": 93.65}, "sites": [["Li", "4f", 0.2168, 0.0069, 0.2842], ["Cr", "2e", 0.7933, 0.25, 0.1669], ["C", "2e", 0.7239, 0.25, 0.4478], ["As", "2e", 0.2805, 0.25, 0.9183], ["O", "2e", 0.1613, 0.25, 0.1014], ["O", "2e", 0.5276, 0.25, 0.3384], ["O", "2e", 0.6164, 0.25, 0.9492], ["O", "2e", 0.6913, 0.25, 0.5934], ["O", "2e", 0.9577, 0.25, 0.3893], ["O", "4f", 0.171, 0.0477, 0.8098]], "relaxed_in": "r²SCAN+U (U = 1 eV on Cr)", "starting_structure": "a calculated one from the Materials Project"}, "values": {"electron_mass_mₑ": 1.2, "electron_masses_by_direction_mₑ": {"along b": 0.41, "at 14° from [101]": 8.9, "at 15° from [10−1]": 16}, "electron_density_of_states_mass_mₑ": 2.5, "effective_density_of_conduction_states_at_300_K_per_cm3": 9.8e+19, "distance_to_the_next_conduction_band_of_its_spin_eV": 0.07, "hole_mass_mₑ": 6.4, "hole_masses_by_direction_mₑ": {"along b": 2.2, "at 24° from [101]": "over 50", "at 4° from [10−1]": "over 50"}, "hole_density_of_states_mass_mₑ": 10, "effective_density_of_valence_states_at_300_K_per_cm3": 8.1e+20, "distance_to_the_next_valence_band_of_its_spin_eV": 0.01}, "ground_state": {"method": "r²SCAN+U", "program": "dft", "energy_above_hull_meV_per_atom": 43, "magnetic_order": "antiferromagnetic"}, "notes_on_the_results": {"notes": ["Holes: 2.19 mₑ along b, 170 at 24° from [101] and 380 at 4° from [10−1], with a harmonic mean of 6.45. Their density-of-states mass, with all bands and valleys, is 10.1 mₑ. At the edge's own wavevector, the next band of its spin lies 0.04 eV lower. Among the states within 0.1 eV of the edge, that vertical distance falls to about 0.01 eV.", "The magnetic cell is twice as large as the crystal's primitive cell. That folds the bands, so the next band can be the same one, brought from another wavevector.", "The remaining notes are on the crystal's structure and ground state.", "In rougher runs, whose k-points may differ, another magnetic order lies level with the one that is given, and has a gap in r²SCAN+U that is about 0.3 eV wider."], "on_the_method": {"known_error": "We have no test on magnets or on bands as narrow as its holes', whose masses depend strongly on the functional and the U, and whose real carriers often hop as small polarons."}}, "run_times": {"this_property": ["r²SCAN+U single point with band energies, 5 runs (48 atoms, 72 k-points, spin-polarised): from 74 s (bands at 39 k-points) to 7.7 min (bands at 320 k-points) on 16 vCPUs (Intel Xeon), summing to 19 min.", "BoltzTraP2, band interpolation and Boltzmann transport (48 atoms, 18 bands, 502 irreducible k-points): 8 s on 4 vCPUs (Intel Xeon).", "Together these used 5.0 vCPU-hours."]}}